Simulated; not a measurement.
{"formula": "BiZn2SbO6", "space_group": "R3", "property": "phonon spectrum", "method": {"name": "harmonic phonons by finite displacements in r²SCAN", "program": "The DFT code for the forces and phonopy 4.13 for the dynamical matrices, with our own scripts for the force constants, their interpolation and the sums", "known_error": "In our tests of r²SCAN on insulators without moments, the highest optical frequency at Γ, without any longitudinal shift, was typically 1.3% from the measured one (91 crystals) and the entropy at 298 K 1.2% (62), with nine in ten within about 6 and 4%, but one soft polar mode was 30% too low. Those tests had phonopy's usual interpolation, and not this one, which hasn't been tested against measurement. It's least sure for the softest sound waves, which it can make too stiff or too soft, and so for the displacements, above all in layers, chains or molecules."}, "notes": ["The force constants are from frozen waves at 4 distinct wavevectors, on a superlattice that is at least 10 Å across.", "The LO–TO splitting is from Born charges and ε∞ found by perturbation theory with r²SCAN.", "The optical frequencies at Γ are without the shift of the longitudinal modes.", "The sums over the modes are given whether or not the crystal survives to each temperature, and leave out anharmonicity and thermal expansion.", "An instability between the calculated wavevectors could be missed, as could a weak one to a uniform strain.", "The Debye temperature is that of a Debye spectrum with the same mean frequency, and can lie far from the usual one, which rests on the sound waves.", "Wavevectors q are in the reciprocal axes of the conventional cell.", "The vibrations are calculated without spin–orbit coupling, which can shift them with such heavy atoms.", "The remaining notes are on the crystal's structure and ground state.", "With spin–orbit coupling a gap in r²SCAN is usually too narrow, so it needn't be nearer the real one than the gap without."], "structure": {"cell": {"a": 5.329, "c": 16.085}, "sites": [["Bi", "3a", 0, 0, 0], ["Zn", "3a", 0, 0, 0.2034], ["Zn", "3a", 0, 0, 0.79], ["Sb", "3a", 0, 0, 0.5177], ["O", "9b", 0.0012, 0.6907, 0.5876], ["O", "9b", 0.0294, 0.3424, 0.1171]], "relaxed_in": "r²SCAN", "starting_structure": "a calculated one from the Alexandria database"}, "values": {"has_imaginary_modes": false, "highest_frequency_cm-1": 683, "optical_frequencies_at_gamma_cm-1": [58, 105, 109, 109, 144, 144, 146, 192, 192, 252, 252, 276, 276, 312, 340, 416, 416, 453, 483, 483, 490, 537, 537, 576, 594, 594, 671], "highest_longitudinal_frequency_at_gamma_cm-1": 683, "frequencies_at_zone_boundary_cm-1": {"q = (0, 1/2, 1)": [35, 69, 78, 81, 99, 106, 115, 133, 150, 163, 201, 212, 235, 251, 266, 273, 316, 336, 411, 430, 453, 479, 489, 524, 547, 558, 575, 605, 639, 675], "q = (1/2, 0, 1/2)": [45, 63, 80, 89, 96, 107, 122, 138, 153, 183, 190, 217, 234, 241, 271, 285, 315, 328, 413, 433, 442, 463, 475, 509, 543, 562, 582, 628, 655, 674], "q = (0, 0, 3/2)": [54, 54, 79, 89, 89, 120, 122, 150, 150, 156, 203, 203, 241, 241, 275, 275, 295, 385, 432, 432, 440, 440, 489, 517, 520, 520, 616, 616, 650, 683]}, "dispersion_cm-1": {"(ζ, 0, 0)": {"ζ = 0": [0, 0, 0, 58, 105, 109, 112, 144, 146, 157, 192, 212, 252, 252, 276, 279, 312, 340, 416, 453, 471, 483, 490, 513, 537, 572, 576, 594, 671, 673], "ζ = 3/4*": [49, 61, 82, 85, 98, 109, 118, 135, 148, 166, 209, 211, 237, 243, 274, 285, 302, 355, 422, 430, 438, 466, 488, 516, 534, 551, 580, 617, 654, 677], "ζ = 3/2": [35, 69, 78, 81, 99, 106, 115, 133, 150, 163, 201, 212, 235, 251, 266, 273, 316, 336, 411, 430, 453, 479, 489, 524, 547, 558, 575, 605, 639, 675]}, "(ζ, ζ, 0)": {"ζ = 0": [0, 0, 0, 58, 105, 109, 112, 144, 146, 157, 192, 212, 252, 252, 276, 279, 312, 340, 416, 453, 471, 483, 490, 513, 537, 572, 576, 594, 671, 673], "ζ = 1/3*": [46, 65, 80, 93, 95, 105, 118, 128, 140, 183, 194, 213, 237, 246, 271, 295, 310, 325, 419, 431, 443, 469, 482, 516, 537, 568, 583, 610, 646, 675], "ζ = 1/2": [35, 69, 78, 81, 99, 106, 115, 133, 150, 163, 201, 212, 235, 251, 266, 273, 316, 336, 411, 430, 453, 479, 489, 524, 547, 558, 575, 605, 639, 675]}, "(0, 0, ζ)": {"ζ = 0": [0, 0, 0, 84, 109, 109, 128, 144, 144, 192, 192, 192, 252, 252, 276, 276, 314, 375, 416, 416, 483, 483, 488, 515, 537, 537, 594, 594, 649, 683], "ζ = 3/4*": [36, 36, 59, 95, 98, 102, 125, 147, 150, 178, 194, 200, 246, 248, 275, 276, 305, 380, 419, 426, 462, 465, 489, 516, 523, 527, 606, 608, 650, 683], "ζ = 3/2": [54, 54, 79, 89, 89, 120, 122, 150, 150, 156, 203, 203, 241, 241, 275, 275, 295, 385, 432, 432, 440, 440, 489, 517, 520, 520, 616, 616, 650, 683]}}, "density_of_states": {"bin_width_cm-1": 40, "percent_of_modes": [1, 9, 13, 8, 5, 8, 7, 6, 3, 0, 7, 7, 6, 5, 5, 4, 6, 0]}, "mean_frequency_cm-1": 318, "mean_frequency_by_element_cm-1": {"Bi": 101, "Zn": 174, "Sb": 233, "O": 416}, "debye_temperature_of_the_mean_frequency_K": 609, "widest_gap_cm-1": 26, "branch_groups": [{"branches": 12, "range_cm-1": [0, 221], "kinetic_energy_percent": {"Zn": 39, "O": 25, "Bi": 24, "Sb": 12}}, {"branches": 2, "range_cm-1": [227, 255], "kinetic_energy_percent": {"O": 59, "Zn": 23, "Sb": 16}}, {"branches": 3, "range_cm-1": [265, 317], "kinetic_energy_percent": {"O": 63, "Sb": 20, "Zn": 15}}, {"branches": 1, "range_cm-1": [324, 385], "kinetic_energy_percent": {"O": 77, "Sb": 17}}, {"branches": 5, "range_cm-1": [411, 496], "kinetic_energy_percent": {"O": 91}}, {"branches": 5, "range_cm-1": [504, 628], "kinetic_energy_percent": {"O": 94}}, {"branches": 2, "range_cm-1": [638, 683], "kinetic_energy_percent": {"O": 95}}], "zero_point_energy_meV_per_atom": 59.1, "vibrational_free_energy_meV_per_atom": {"50 K": 59, "100 K": 56, "200 K": 44, "298 K": 24, "600 K": -76, "1000 K": -264}, "vibrational_entropy_J_per_K_mol_atoms": {"50 K": 2.5, "100 K": 7.3, "200 K": 16.2, "298 K": 23.4, "600 K": 38.8, "1000 K": 51.0}, "isochoric_heat_capacity_J_per_K_mol_atoms": {"50 K": 4.6, "100 K": 9.6, "200 K": 16.3, "298 K": 19.9, "600 K": 23.4, "1000 K": 24.4}, "isochoric_specific_heat_at_298_K_J_per_g_K": 0.356, "mean_on_site_force_constant_N_per_m": {"Bi": 178, "Zn": 166, "Sb": 552, "O": 190}, "rms_displacement_along_one_axis_at_298_K_Å": {"Bi": 0.083, "Zn": 0.103, "Sb": 0.068, "O": 0.097}, "rms_displacement_along_one_axis_at_0_K_Å": {"Bi": 0.032, "Zn": 0.046, "Sb": 0.031, "O": 0.059}, "rms_displacement_by_axis_at_298_K_Å": {"Bi": {"c": 0.08, "perpendicular to c": 0.085}, "Zn": {"c": 0.14, "perpendicular to c": 0.078}, "Sb": {"c": 0.083, "perpendicular to c": 0.059}, "O": {"c": 0.114, "perpendicular to c": 0.087}}}, "ground_state": {"method": "r²SCAN", "program": "dft", "energy_above_hull_meV_per_atom": 60, "magnetic_order": "none"}, "notes_on_the_results": {"notes": ["For the interpolation, each force constant, apart from the dipoles' part, which is summed by Ewald's method, is shared among its pair's periodic images, with weights that fall as the seventh power of their distance, and the shares are then adjusted to meet Born and Huang's conditions of rotational invariance and zero stress. That leaves the modes at the superlattice's own wavevectors as they were calculated.", "The zone's boundary is listed only where a wave doubles the cell. The softest mode there has 32% of its kinetic energy on Bi, 31% on Zn, 21% on Sb and 16% on O. Zn moves furthest.", "The dispersion's lines are in the reciprocal axes of the conventional cell, and run from Γ up to the wave that doubles the primitive cell. A point with * is interpolated, which is least sure for the lowest branches, and can make a real mode imaginary, or an imaginary one real. At ζ = 0 the longitudinal modes have their shift for that direction.", "The remaining notes are on the crystal's structure and ground state.", "Without spin–orbit coupling, a wide gap in r²SCAN of an oxide of Bi is typically within about 10% of the measured edge of absorption."]}, "run_times": {"this_property": ["r²SCAN single point, 21 runs (10 atoms, 128 k-points): 13 to 19 s each on 4 vCPUs (AMD EPYC), summing to 6.0 min.", "r²SCAN single point, 72 runs (20 atoms, 64 k-points): 9 to 15 s each on 16 vCPUs (AMD EPYC), summing to 14 min.", "r²SCAN DFPT permittivity and Born charges with their ground state (10 atoms, 81 k-points, further k-points of its own for the field's response): 12 s on 16 vCPUs (AMD EPYC).", "phonopy, phonon spectrum and thermal properties from given force constants (10 atoms): 7 s on 4 vCPUs (AMD EPYC).", "phonopy, phonon spectrum and thermal properties from given force constants (10 atoms): 39 s on 1 vCPU (Intel Xeon).", "phonopy, phonon density of states from given force constants (10 atoms): 18 s on 1 vCPU (Intel Xeon).", "phonopy, phonon dispersion from given force constants (10 atoms): 1 s on 1 vCPU (Intel Xeon).", "Together these used 4.3 vCPU-hours."]}}